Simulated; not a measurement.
{"step": "RuCl(CO)* → Ru(CO)* + Cl*", "face": "RuAl(100)", "about": "Part of a network of reactions for the thermal atomic layer deposition of RuAl on itself. The slab was cut from the crystal at rev-vdW-DF2's lattice (a = 2.993 Å), and is 8.8 Å thick, with its lowest 57% of atoms held and Al outermost. In rev-vdW-DF2 it had the lowest surface energy of 8 endings of 5 low-index faces that aren't polar, each in its smallest cell, at chemical potentials midway between those of the film's equilibria with its two neighbouring solids. In rev-vdW-DF2's tests of this slab with Cl, CO and an adatom, a finer k-mesh than the energies' moved an energy of adsorption by up to 0.02 eV (0.9%), a wider cell (where the site was the same) by 0.02 eV (0.9%), and more held layers by 0.02 eV (1.2%), where the percentages are of those energies' mean size.", "method": "Plane-wave PAW DFT in our DFT code. rev-vdW-DF2 made the structures and vibrations, from starts that learned potentials proposed, and r²SCAN+rVV10, optB88-vdW and RPBE are single points on those structures. optB88-vdW is close kin to rev-vdW-DF2, so their agreement shows little, and RPBE has no dispersion, so it binds large fragments too weakly. A star marks what is adsorbed. Each fragment is alone in its cell on a clean face, where a film that grows is crowded and rough. Energies are electronic, with no zero-point energy unless they say so. The slab is Al48Ru36, with its lowest 48 atoms held, in a cell of 1.07 nm² by 27.5 Å, with a dipole correction. Its k-mesh is 2×2 shifted for structures and 3×3 for energies, which are extrapolated from a Gaussian smearing of 0.2 eV. Each energy had a search for lower electronic states. rev-vdW-DF2's also tested for a magnet, and the other methods have spin only where it found one. Wavenumbers are with the slab held still, so by the reduced mass the stretch of a bond to one of its atoms is too low, by up to about half where that atom is much the lighter. Reactants and products are each at their lowest found, and apart, from runs that aren't among those timed here. Atoms count as bonded within 1.22 times the sum of their covalent radii plus 0.1 Å, and hollows of different stacking aren't told apart.", "search": "The learned potential PET-MAD began 18 scans and 40 guesses with the bonds half made, and refined the lowest, which it also tried at 24 other places. Another learned potential climbed from 32 copies of the lowest tops. DFT tried 3 of the lowest paths, and a lower one may exist. Moves between sites and conformers are taken to be faster than the step. One calculator jumped between all these structures, which is the likely cause of any warning on its trajectory's energy.", "known_errors": ["Against 15 barriers of small molecules on Ru, Rh, Ir and NiAl, derived from measurements (three are those of functionals that match molecular beams, one of them RPBE), the mean absolute error was 0.41 eV (46% of the mean size) in rev-vdW-DF2, 0.50 (55%) in r²SCAN+rVV10, 0.35 (39%) in optB88-vdW and 0.16 (18%) in RPBE. On average rev-vdW-DF2 put the 7 from the gas 0.56 eV (77%) too low, the 5 splittings on the surface 0.29 eV (31%) too low and the 3 recombinations 0.28 eV (22%) too high. In rev-vdW-DF2, 29 differences between them of over 0.2 eV (0.87 on average) were 58% off, and 86% had the right sign. So rev-vdW-DF2 missed our pass mark (0.2 eV and 25%, with differences under 50% off and 85% right in sign). RPBE met it. Trends between faces are barely tested. No measured case had a halogen, a precursor or a large ligand, or was on Mo or a silicide.", "In all 26 whole reactions that were checked against tabulated enthalpies (of metal halides, carbonyls and RuO₄), all four methods put the way from the gaseous precursor to the film too far uphill, by a mean 1.6 to 1.9 eV a molecule (47% to 57% of the mean size). Their spread doesn't show this error, and how it's shared among the steps is unknown.", "A random 162 steps were searched again on PET-MAD alone, about three times as hard and from another seed. In rev-vdW-DF2 its top was over 0.1 eV lower (about 14% of a typical barrier) in 24, and that much higher in 11. Only 10 of the lower ones were converged saddles that lead to the products, and those were at most 0.5 eV lower.", "As a test of the program alone, VASP made r²SCAN+rVV10 single points on the same structures for 1099 steps of smaller fragments without spin. Its barriers differed from our DFT code's by a mean 0.004 eV (0.6% of their mean size), and by at most 0.03."], "outcome": "The top is a saddle that was converged on DFT's forces, with a negative curvature along its mode. DFT relaxations from its two sides gave the structures before and after it. Those could stop at 0.05 eV/Å, so either may be a shelf and no true minimum.", "top_above_the_reactants_eV": {"rev-vdW-DF2": 0.35, "r²SCAN+rVV10": 0.51, "optB88-vdW": 0.32, "RPBE": 0.27, "range": "0.24 eV, 66% of their mean size (0.19 eV without RPBE)"}, "reaction_energy_eV": {"rev-vdW-DF2": -0.13, "r²SCAN+rVV10": 0.09, "optB88-vdW": -0.19, "RPBE": -0.3, "range": "0.39 eV, 220% of their mean size (0.28 eV without RPBE)", "signs": "differ"}, "rates": {"about": "By transition-state theory, at kT/h over the highest in free energy of the top and the two sides, with no tunnelling, diffusion or count of equivalent paths. Where two fragments meet, a constant is per site, and is to be multiplied by both coverages. The adsorbate's atoms vibrate harmonically on a rigid slab, with imaginary modes and those under 50 cm⁻¹ raised to that, which understates the entropy of what is loosely bound.", "°C": [200, 300, 400], "forward": {"rev-vdW-DF2_zero_point_change_to_the_top_eV": -0.01, "rev-vdW-DF2_prefactor_over_the_top_at_300_°C_per_s": "5.9e+12", "log10_rate_constant_per_s": {"rev-vdW-DF2": [9.1, 9.8, 10.2], "r²SCAN+rVV10": [7.5, 8.4, 9.1], "optB88-vdW": [9.5, 10.1, 10.5], "RPBE": [10.0, 10.5, 10.9], "range": [2.5, 2.1, 1.8], "range_without_RPBE": [2.0, 1.7, 1.4]}}, "backward": {"rev-vdW-DF2_zero_point_change_to_the_top_eV": -0.01, "rev-vdW-DF2_prefactor_over_the_top_at_300_°C_per_s": "1.9e+12", "log10_rate_constant_per_s": {"rev-vdW-DF2": [7.3, 8.2, 8.8], "r²SCAN+rVV10": [7.9, 8.7, 9.2], "optB88-vdW": [7.0, 7.9, 8.6], "RPBE": [6.3, 7.3, 8.1], "range": [1.6, 1.4, 1.1], "range_without_RPBE": [0.9, 0.8, 0.6]}}}, "in_rev-vdW-DF2": {"apart": {"RuCl(CO)*": "Ru to 4 Al and 1 Ru; C to 1 Al; Cl to 1 Al", "Ru(CO)*": "Ru to 4 Al and 1 Ru", "Cl*": "Cl to 1 Al"}, "along_the_path": {"before": {"eV_against_the_top_on_the_structures_mesh": -0.36, "parting_Ru1–Cl4_Å": 2.44, "bonded": "Ru to 4 Al and 1 Ru; C to 1 Al; Cl to 1 Al"}, "top": {"eV_against_the_top_on_the_structures_mesh": 0.0, "parting_Ru1–Cl4_Å": 3.18, "bonded": "Ru to 4 Al and 1 Ru; Cl to 2 Al"}, "after": {"eV_against_the_top_on_the_structures_mesh": -0.27, "parting_Ru1–Cl4_Å": 4.87, "bonded": "Ru to 4 Al and 1 Ru; Cl to 1 Al"}}, "at_the_top": {"bonds_to_the_slab_Å": {"Ru1–Al(s)": [2.44, 2.49, 2.51, 2.64], "Ru1–Ru(s)": [2.99], "Cl4–Al(s)": [2.41, 2.69]}, "own_bonds_Å": {"Ru1–C2": 1.88, "C2–O3": 1.17}, "bader_charge_e": -2.52, "bader_charges_e": {"Ru1": -1.35, "C2": 0.79, "O3": -1.14, "Cl4": -0.82}, "work_function_eV": {"clean": 3.36, "with_it": 4.72}, "d_band_centre_of_the_bonded_atoms_when_clean_eV": -1.24, "largest_move_of_a_slab_atom_Å": 0.19, "wavenumbers_cm-1": "78i 24 39 76 106 132 169 202 361 389 481 1904", "structure_Å": "Ru1 0.00 0.00 1.60; C2 -0.08 1.26 2.99; O3 -0.12 2.14 3.76; Cl4 -0.31 -3.10 2.22; Ru(s) 0.03 -0.07 -1.39; Al(s) -0.36 1.93 0.16; Al(s) 1.99 0.40 0.16; Al(s) -1.98 -0.40 0.10; Al(s) 0.41 -2.15 0.12; Al(s) -1.17 -4.51 0.09"}}, "run_times": ["a search for a fragment's poses with the learned potential PET-MAD (88 atoms): 343 s on 16 vCPUs (AMD EPYC).", "a search for a step's saddles with the learned potential PET-MAD (88 atoms): 1,204 s on 16 vCPUs (Intel Xeon).", "rev-vdW-DF2 search for a saddle and its ends in our DFT code, with the learned potential PET-MAD choosing the steps, 2 runs (88 atoms): 800 to 1,876 s each on 16 vCPUs (AMD EPYC, Intel Xeon).", "rev-vdW-DF2 relaxation of a slab in our DFT code (84 atoms): 28 s on 16 vCPUs (AMD EPYC).", "rev-vdW-DF2 single point on a slab in our DFT code, with a search for lower electronic states, 3 runs (84 to 88 atoms): 16 to 261 s each on 16 vCPUs (AMD EPYC).", "r²SCAN+rVV10 single point on a slab in our DFT code, with a search for lower electronic states, 2 runs (84 to 88 atoms): 105 to 204 s each on 16 vCPUs (AMD EPYC).", "optB88-vdW single point on a slab in our DFT code, with a search for lower electronic states, 2 runs (84 to 88 atoms): 30 to 77 s each on 16 vCPUs (AMD EPYC).", "RPBE single point on a slab in our DFT code, with a search for lower electronic states, 2 runs (84 to 88 atoms): 25 to 32 s each on 16 vCPUs (AMD EPYC).", "searches for saddles and their ends with a learned potential, and not DFT (88 atoms): 7 s on one shared H100.", "rev-vdW-DF2 force constants of an adsorbate by finite differences in our DFT code (88 atoms): 930 s on 16 vCPUs (Intel Xeon)."]}